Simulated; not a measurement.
{"formula": "Tl2FeRhO6", "space_group": "R3", "property": "electric field gradients and quadrupole couplings", "method": {"name": "r²SCAN+U (U = 2.5 eV on Fe)", "program": "dft", "known_error": "In our tests on 74 crystals, none a known magnet or with a U, 83 quadrupole couplings lay typically 10% from the measured ones, but small ones can be far off, and in four salts with nearly degenerate d orbitals Fe's Mössbauer splittings were mostly 1.6 to 3 times too large."}, "notes": ["The gradients are for atoms at rest. Vzz is the tensor's principal value of largest size. A coupling is the size of eQVzz/h, for the isotope's tabulated quadrupole moment Q (Stone, IAEA, INDC(NDS)-0833, 2021). A site's number counts its element's sites in the structure's order.", "Spin–orbit coupling is left out, which can move the gradients at and beside Tl. In our tests it moved some heavy elements' by next to nothing, and Bi's in Bi₂Se₃ by over half.", "We haven't compared a gradient at Tl1 and Tl2 with measurement, so the known error doesn't cover it.", "The gradients are those of the magnetic state, whose order, uneven filling of the orbitals or slight distortion can give a site a gradient or an asymmetry that the structure's symmetry forbids. Where it makes a site's atoms differ, the largest is given. An NQR line leaves out the hyperfine field of that order, which would split it.", "The remaining notes are on the crystal's structure and ground state.", "r²SCAN+U can choose the wrong magnetic order, or give one to a crystal that really has none."], "caution": "The crystal's structure or ground state is in some doubt; see the notes after the results.", "values": {"sites": {"Tl1": {"Vzz_1e21_V_per_m2": 30.7, "asymmetry": 0.0}, "Tl2": {"Vzz_1e21_V_per_m2": 37.6, "asymmetry": 0.0}, "Fe": {"Vzz_1e21_V_per_m2": 1.13, "asymmetry": 0.03}, "Rh": {"Vzz_1e21_V_per_m2": -1.88, "asymmetry": 0.05}, "O1": {"Vzz_1e21_V_per_m2": -7.69, "asymmetry": 0.37, "Vzz_axis": "at 88° to its shortest bond (to Rh)", "isotope": "17O", "quadrupole_coupling_size_MHz": 4.76, "highest_NQR_line_MHz": 1.39}, "O2": {"Vzz_1e21_V_per_m2": -7.51, "asymmetry": 0.29, "Vzz_axis": "at 83° to its shortest bond (to Fe)", "isotope": "17O", "quadrupole_coupling_size_MHz": 4.65, "highest_NQR_line_MHz": 1.37}}}, "structure": {"cell": {"a": 5.485, "c": 13.512}, "sites": [["Tl", "3a", 0, 0, 0], ["Tl", "3a", 0, 0, 0.4935], ["Fe", "3a", 0, 0, 0.2331], ["Rh", "3a", 0, 0, 0.7282], ["O", "9b", 0.0652, 0.3439, 0.8058], ["O", "9b", 0.0656, 0.7212, 0.3062]], "relaxed_in": "r²SCAN+U (U = 2.5 eV on Fe)", "starting_structure": "a calculated one from the Alexandria database"}, "ground_state": {"method": "r²SCAN+U", "program": "dft", "energy_above_hull_meV_per_atom": 62, "magnetic_order": "antiferromagnetic"}, "notes_on_the_results": {"notes": ["By Löwdin's projections, O1's p orbital along the axis of Vzz holds 1.77 electrons, and the two across it 1.60 each on average; O2's p orbital along the axis of Vzz holds 1.77 electrons, and the two across it 1.60 each on average. These counts move charge from anions to cations, so they compare only between sites with like neighbours, and to about 0.03 electron. In our tests an imbalance of under 0.2 electron followed the gradient poorly.", "At Tl1, Tl2, Fe and Rh, a coarser mesh of k-points may change the gradient by up to a quarter, or by 0.04 × 10²¹ V/m² where it is small.", "The remaining notes are on the crystal's structure and ground state.", "The electrons with a U may settle in several states, and this is the lowest that a search found in this cell.", "The crystal comes out as a metal with its U, which suits insulators: a U favours moments, and an order of charges or orbitals that would open a gap can be missed."]}, "run_times": {"this_property": ["r²SCAN+U single point with electric field gradients, 2 runs (20 atoms, spin-polarised): 3.9 min (450 k-points) and 8.9 min (864 k-points) on 16 vCPUs (Intel Xeon).", "r²SCAN+U single point (20 atoms, 500 k-points, spin-polarised): 5.8 min on 16 vCPUs (Intel Xeon).", "Together these used 4.9 vCPU-hours."]}}